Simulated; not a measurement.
{"formula": "FeCo4", "space_group": "I4/m", "property": "magnetic ground state among collinear orders", "method": {"name": "r²SCAN", "program": "dft", "known_error": "On metals of V to Ni other than oxides and halides in our tests, it told rightly whether a magnet has a net moment or is an antiferromagnet in 82 of 96, made strong magnets' net moments 14% too large on average, and gave moments to 13 of 22 that have no magnetic order. Its competing phases and elements may have used one too. Put on one zero, their energies agreed within 0.13 meV per atom in nine of ten, but about one magnetic run in fifty ended in another state."}, "notes": ["The moments are spins alone, and a site's is that within a sphere whose radius is about 0.4 of its atom's shortest bond.", "Moments that are too large can reverse the polarisation's sign, as they do in iron.", "r²SCAN puts the magnetic metals Cr, Fe and Co too low in energy beside many of their compounds, so one that has been made can seem unstable, most of all where that element is among its competing phases.", "In our tests r²SCAN made most magnetic metals' net moments too large, a few by over half. A weak moment can be several times too large, and even a large one may not be real."], "caution": "Some of these results are doubtful; see the notes after them.", "structure": {"cell": {"a": 6.297, "c": 2.809}, "sites": [["Fe", "2a", 0, 0, 0], ["Co", "8h", 0.2009, 0.3992, 0]], "relaxed_in": "r²SCAN", "starting_structure": "a calculated one from the Alexandria database"}, "values": {"magnetic_order": "ferromagnetic", "kind_of_order_is_decided_in_this_method": true, "net_moment_μB_per_formula_unit": 10.52, "magnetisation_T": 2.2, "site_moments_μB": {"Fe": 2.99, "Co": 2.03}, "spin_polarisation_at_fermi_level_percent": -64, "list_of_orders": [{"order": "parallel spins", "energy_meV_per_magnetic_atom": 0}, {"order": "spins opposed in 1/4 of the Co–Co pairs at 2.43 Å, 1/4 of the Co–Fe pairs at 2.43 Å and none of the Fe–Fe pairs at 2.81 Å", "energy_meV_per_magnetic_atom": 218}, {"order": "spins opposed in half of the Co–Co pairs at 2.43 Å, half of the Co–Fe pairs at 2.43 Å and none of the Fe–Fe pairs at 2.81 Å", "energy_meV_per_magnetic_atom": 348}, {"order": "Co opposed to Fe (spins opposed in none of the Co–Co pairs at 2.43 Å, all of the Co–Fe pairs at 2.43 Å and none of the Fe–Fe pairs at 2.81 Å)", "energy_meV_per_magnetic_atom": 353}, {"order": "spins opposed in all of the Co–Co pairs at 2.43 Å, none of the Co–Fe pairs at 2.43 Å and none of the Fe–Fe pairs at 2.81 Å", "energy_meV_per_magnetic_atom": 408}]}, "measured": ["Measured on Fe0.2Co0.8 (alloy): saturation moment per atom 1.95 μB."], "ground_state": {"method": "r²SCAN", "program": "dft", "energy_above_hull_meV_per_atom": 7}, "notes_on_the_results": {"notes": ["By their coarse meshes of k-points, the list's energies can be several meV off.", "The polarisation is averaged over about 0.1 eV, and is negative since it favours the minority spin.", "This is the lowest state found from 11 collinear starts. The list's distances and energies, per Fe or Co atom, are from rougher runs with fewer k-points, on the structure relaxed from parallel spins. With the two compared states relaxed and with the full k-points, the best other state of this shape lies 318 meV per Fe or Co atom higher. One opposed order ends in a cell of another shape, which differs from this one by a strain of up to 16%, and lies 297 meV per Fe or Co atom above this state. That isn't a coupling of the spins. An order that turns over less often, as with two layers up and two down, lies closer to parallel spins, at +196 meV per Fe or Co atom with the full k-points, but isn't counted as the best other state. The list leaves out further states, from +377 up."]}}